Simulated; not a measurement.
{"formula": "Na2O", "space_group": "Fm-3m", "property": "Seebeck coefficient against doping and temperature", "of": {"carriers": "holes"}, "method": {"name": "Boltzmann equation at a constant relaxation time, on HSE06's bands with spin–orbit coupling, as our own script fitted them to its levels and r²SCAN's", "program": "The DFT code and BoltzTraP2 26.3.1", "known_error": "In our only tests with gaps over 1 eV in r²SCAN, on three oxides and TiCoSb, whose gaps reach 2.2 eV, it fell short of all 14 measured coefficients, typically by a third."}, "notes": ["BoltzTraP2 interpolated the bands from 124 k-points that symmetry leaves distinct, and misses further points near the edges by about 1 meV.", "Each mass is that of one parabolic band with as many holes and the same conductivity or Seebeck coefficient.", "While one sign of carrier conducts, the coefficient depends on how the relaxation time changes with energy, and not on its length. The second set of values has scattering in proportion to the density of states, which in doped crystals missed measurements by more, nearly always falling short, and sometimes had the wrong sign.", "Doping only moves the Fermi level in the static crystal's bands, which is crude at 10²¹ per cm³. Phonon drag and polarons are left out, and whether the crystal can be so doped or so heated isn't calculated.", "The remaining notes are on the crystal's structure and ground state.", "The gap in r²SCAN is typically 20 to 30% too narrow, by our tests."], "caution": "Some of these results are doubtful; see the notes after them.", "structure": {"cell": {"a": 5.498}, "sites": [["Na", "8c", 0.25, 0.25, 0.25], ["O", "4a", 0, 0, 0]], "relaxed_in": "r²SCAN", "starting_structure": "a measured one from the Crystallography Open Database"}, "values": {"net_doping_per_cm3": [1e+18, 1e+19, 1e+20, 1e+21], "seebeck_coefficient_microvolt_per_K": {"300 K": [915, 717, 518, 321], "600 K": [971, 773, 574, 376], "900 K": [995, 797, 598, 400]}, "seebeck_coefficient_with_scattering_by_density_of_states_microvolt_per_K": {"300 K": [888, 690, 492, 297], "600 K": [975, 777, 579, 382], "900 K": [1022, 825, 627, 429]}, "conductivity_over_relaxation_time_1e18_per_ohm_m_s": {"300 K": [0.0039, 0.039, 0.39, 3.8], "600 K": [0.0036, 0.036, 0.36, 3.5], "900 K": [0.0033, 0.033, 0.33, 3.3]}, "fermi_level_below_the_valence_band_top_eV": {"300 K": [-0.22, -0.16, -0.1, -0.03], "600 K": [-0.48, -0.36, -0.24, -0.12], "900 K": [-0.75, -0.57, -0.39, -0.21]}, "conductivity_mass_in_electron_masses": {"300 K": [7.3, 7.3, 7.3, 7.3], "600 K": [7.9, 7.9, 7.9, 8.0], "900 K": [8.6, 8.6, 8.6, 8.6]}, "seebeck_mass_in_electron_masses": {"300 K": [26, 26, 26, 26], "600 K": [20, 20, 20, 20], "900 K": [16, 16, 16, 16]}, "highest_power_factor_over_relaxation_time_1e10_W_per_m_K2_s": {"300 K": 40, "600 K": 50, "900 K": 52}, "doping_at_that_power_factor_per_cm3": {"300 K": 1e+21, "600 K": 1e+21, "900 K": 1e+21}, "seebeck_coefficient_at_that_power_factor_microvolt_per_K": {"300 K": 321, "600 K": 376, "900 K": 400}, "gap_of_these_bands_eV": 3.49}, "ground_state": {"method": "r²SCAN", "program": "dft", "energy_above_hull_meV_per_atom": 0, "magnetic_order": "none"}, "notes_on_the_results": {"notes": ["The holes are so heavy that they may hop rather than move in bands, which the calculation assumes.", "The bands are r²SCAN's, corrected by a fit to HSE06's own levels at 58 k-points. Near the edges the fit misses a point that is left out of it by about 1 meV, on average.", "The bands have a gap of 3.49 eV, against a gap of 2.62 eV in r²SCAN with spin–orbit coupling.", "Within 0.3 eV of their top, the valence bands have maxima at Γ (one valley, shared by 2 bands) and at Γ (one valley, 0.04 eV lower).", "The highest power factor is sought among the dopings of 10¹⁷ to 10²¹ per cm³ that give the coefficient the carriers' own sign, and leave the Fermi level within 0.5 eV of the gap. At 300, 600 and 900 K it is still rising at one of those limits."]}, "run_times": {"this_property": ["r²SCAN+SOC single point with band energies, 5 runs (3 atoms, 6×6×6 k-mesh): from 5 s (bands at 8 k-points) to 8 s (bands at 94 k-points) on 4 vCPUs (Intel Xeon), summing to 30 s.", "Gaussian-process model of a hybrid's correction to the bands, 3 runs: 1 s each on 4 vCPUs, summing to 3 s.", "HSE06+SOC single point with band energies, 2 runs (3 atoms, 5×5×5 k-mesh, light settings): 8 s (bands at 20 k-points) and 12 s (bands at 28 k-points) on 16 vCPUs (Intel Xeon).", "BoltzTraP2, band interpolation and Boltzmann transport (3 atoms, 4 bands, 124 irreducible k-points): 11 s on 4 vCPUs (AMD EPYC).", "BoltzTraP2, band interpolation and search for valleys (3 atoms, 4 bands, 124 irreducible k-points): 6 s on 4 vCPUs (AMD EPYC).", "Together these used 8.7 vCPU-minutes."]}}